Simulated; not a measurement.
{"formula": "Sr4AlSb4", "space_group": "P4_2/nmc", "property": "plasma frequency and Fermi velocity", "method": {"name": "r²SCAN+rVV10", "program": "The DFT code and BoltzTraP2 26.3.1", "known_error": "In our tests on 28 metals, its plasma frequencies missed the measured ones by 13% in the median and were mostly too high, most of all in the magnets Fe and FeSn, at 1.7 and 2.6 times the measured."}, "notes": ["BoltzTraP2 interpolated the bands from 100 irreducible k-points. The sums over the Fermi surface are at 300 K, without spin–orbit coupling. The plasma frequency is Drude's, unscreened. All electrons are taken to have one mean free path λ, which isn't calculated. Correlations that make electrons heavier are left out."], "structure": {"origin_choice": 2, "cell": {"a": 9.521, "c": 6.893}, "sites": [["Sr", "8g", 0.25, 0.0157, 0.5538], ["Al", "2a", 0.75, 0.25, 0.75], ["Sb", "8g", 0.25, 0.5134, 0.039]], "relaxed_in": "r²SCAN+rVV10", "starting_structure": "a calculated one from the Alexandria database"}, "values": {"plasma_frequency_eV": 1.72, "rms_fermi_velocity_1e5_m_per_s": 2.69, "resistivity_times_mean_free_path_1e-16_ohm_m2": 48.9, "lowest_plasma_frequency_eV": 1.63, "highest_plasma_frequency_eV": 1.76, "resistivity_times_mean_free_path_along_best_axis_1e-16_ohm_m2": 46.4, "resistivity_times_mean_free_path_along_worst_axis_1e-16_ohm_m2": 54.9}, "ground_state": {"method": "r²SCAN+rVV10", "program": "dft", "energy_above_hull_meV_per_atom": 47, "magnetic_order": "none"}, "notes_on_the_results": {"notes": ["The plasma frequency is 1.76 eV in the ab plane and 1.63 along c, with a root mean square of 1.72. On their own k-mesh, these sums have 0.54 states per eV and atom at the Fermi level.", "The resistivity times λ is 46.4 × 10⁻¹⁶ Ω m² in the ab plane and 54.9 along c, with a harmonic mean of 48.9."]}, "run_times": {"this_property": ["r²SCAN+rVV10 single point with band energies, 5 runs (18 atoms, 72 k-points): from 19 s (bands at 24 k-points) to 27 s (bands at 320 k-points) on 16 vCPUs, summing to 2.1 min.", "BoltzTraP2, band interpolation and Boltzmann transport, 3 runs (18 atoms, 8 bands): from 2 s (24 irreducible k-points) to 4 s (100 irreducible k-points) on 4 vCPUs (Intel Xeon), summing to 8 s.", "Together these used 34 vCPU-minutes."]}}